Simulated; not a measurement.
{"formula": "Ba6Ti5OS15", "space_group": "C222_1", "property": "Bader charges", "method": {"name": "r²SCAN, with Bader's analysis of the density", "program": "our DFT code", "known_error": "In our tests on over 100 crystals, our DFT code's and VASP's mean charges of an element differed by 0.01 e in the median, and by about 0.3 e at most, in perchlorates, where our DFT code's match a calculation with all the electrons."}, "notes": ["Sites are numbered by element in the order of the structure's list, and are given only where an element's atoms differ by 0.05 e or more.", "A Bader charge is not an oxidation state: in a salt it's usually smaller, and in an alloy it also counts how the atoms share the space.", "Our own script averages the atoms' charges, and gives any maximum of the density on a bond between two like atoms of a non-metal or metalloid to those atoms."], "values": {"mean_charges_e": {"Ba": 1.54, "Ti": 1.89, "O": -1.16, "S": -1.17}, "charges_of_unlike_sites_e": {"Ti1": 1.86, "Ti2": 1.96, "Ti3": 1.85, "S1": -1.21, "S2": -1.17, "S3": -1.12, "S4": -1.18, "S5": -1.17, "S6": -1.16, "S7": -1.14, "S8": -1.22}, "mean_basin_volumes_Å3": {"Ba": 26.1, "Ti": 8.7, "O": 14.7, "S": 28.0}}, "structure": {"cell": {"a": 6.742, "b": 15.74, "c": 23.926}, "sites": [["Ba", "8c", 0.1954, 0.1444, 0.0172], ["Ba", "8c", 0.2042, 0.3914, 0.836], ["Ba", "8c", 0.2179, 0.0986, 0.8223], ["Ti", "4a", 0.6715, 0, 0], ["Ti", "8c", 0.1915, 0.2431, 0.1955], ["Ti", "8c", 0.2346, 0.3713, 0.0948], ["O", "4b", 0, 0.2562, 0.25], ["S", "4b", 0, 0.7561, 0.25], ["S", "8c", 0.0253, 0.2615, 0.3837], ["S", "8c", 0.0469, 0.2365, 0.6096], ["S", "8c", 0.0509, 0.0139, 0.5726], ["S", "8c", 0.0497, 0.4832, 0.4264], ["S", "8c", 0.1986, 0.347, 0.994], ["S", "8c", 0.2082, 0.0993, 0.1966], ["S", "8c", 0.2125, 0.4118, 0.1911]], "relaxed_in": "r²SCAN", "starting_structure": "a calculated one from the Materials Project"}, "ground_state": {"method": "r²SCAN", "program": "our DFT code", "energy_above_hull_meV_per_atom": 0, "magnetic_order": "none"}, "notes_on_the_results": {"notes": ["The remaining notes are on the crystal's structure and ground state.", "At its size, the gap in r²SCAN is typically 20 to 40% too narrow, by our tests, and can be under half the real one."]}, "run_times": {"this_property": ["Our DFT code, r²SCAN single point with Bader charges (54 atoms, 40 k-points): 2.4 min on 16 vCPUs (Intel Xeon)."]}}